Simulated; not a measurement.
{"formula": "ZrAu4Al2", "space_group": "Pnma", "property": "relaxed structure and formation energy", "method": {"name": "r²SCAN", "program": "our DFT code", "known_error": "On alloys and other crystals with few anions or none in our tests, it missed measured formation enthalpies by 0.05 eV per atom and volumes by 1.5% on average. Its competing phases and elements may have used any of our builds. Put on one zero, their energies agreed within 0.13 meV per atom in nine of ten, but about one magnetic run in fifty ended in another state."}, "notes": ["A learned potential took the relaxation's first steps, and DFT finished it. No distortion of lower symmetry was looked for, except any that an order of spins or orbitals brings, so the crystal may be unstable against one.", "The values with spin–orbit coupling rest on a further run, with no atom moved. All the others leave it out. In our tests on six compounds, our DFT code and VASP differed by 0.01 eV per atom on average in the coupling's effect on the formation energy.", "The hull is built from a list of measured and predicted phases of these elements, in the same method. Most of those were relaxed by a learned potential and then loosely by DFT, which in a few left the potential's cell as it was.", "In our tests the cohesive energies of 22 transition metals missed by 0.4 eV per atom on average, and a compound carries its elements' errors in proportion.", "The states at the Fermi level are averaged over about 0.1 eV.", "A label such as Au1 counts that element's sites, in the structure's order.", "The formation energy is relative to ω-Zr (lower in r²SCAN than its usual form), fcc Au and fcc Al.", "Our list of phases has no other structure of this formula, so none was compared."], "structure": {"cell": {"a": 16.71, "b": 4.325, "c": 6.929}, "sites": [["Zr", "4c", 0.1444, 0.25, 0.0442], ["Au", "4c", 0.0658, 0.25, 0.4635], ["Au", "4c", 0.3041, 0.25, 0.2723], ["Au", "4c", 0.3144, 0.25, 0.8451], ["Au", "4c", 0.4635, 0.25, 0.3835], ["Al", "4c", 0.2125, 0.25, 0.5659], ["Al", "4c", 0.4647, 0.25, 0.7542]], "relaxed_in": "r²SCAN", "before_relaxation": {"source": "a calculated one from the Alexandria database", "space_group": "Pnma", "cell": {"a": 17.079, "b": 4.345, "c": 6.881}, "sites": [["Zr", "4c", 0.1434, 0.25, 0.0358], ["Au", "4c", 0.0685, 0.25, 0.4764], ["Au", "4c", 0.3075, 0.25, 0.2584], ["Au", "4c", 0.3143, 0.25, 0.8331], ["Au", "4c", 0.4644, 0.25, 0.3707], ["Al", "4c", 0.2161, 0.25, 0.5504], ["Al", "4c", 0.462, 0.25, 0.7512]]}}, "values": {"formation_energy_eV_per_atom": -0.484, "energy_above_hull_meV_per_atom": 36, "cohesive_energy_eV_per_atom": 4.28, "band_gap_eV": 0.0, "states_at_fermi_level_per_eV_per_atom": 0.36, "unenhanced_sommerfeld_coefficient_mJ_per_K2_per_mol_of_atoms": 0.84, "density_g_per_cm3": 12.38, "volume_Å3_per_atom": 17.89, "magnetic_order": "none", "formation_energy_with_spin_orbit_eV_per_atom": -0.514, "band_gap_with_spin_orbit_eV": 0.0, "states_at_fermi_level_with_spin_orbit_per_eV_per_atom": 0.36, "dimensions_of_bonding": 3, "is_polar": false, "nearest_neighbours_Å": {"Au–Al": 2.55, "Zr–Au": 2.99}, "neighbours": {"Zr": "10 Au at 2.99 to 3.19 Å and 5 Al (2 at 3.18, 2 at 3.23 and 1 at 3.50 Å)", "Au1": "4 Al (1 at 2.55, 1 at 2.58 and 2 at 2.65 Å), 5 Au (1 at 2.95, 2 at 3.06 and 2 at 3.12 Å) and 1 Zr at 3.19 Å", "Au2": "3 Al (1 at 2.55 and 2 at 2.61 Å), 4 Au (1 at 2.77 and 3 at 2.97 Å) and 3 Zr (2 at 2.99 and 1 at 3.10 Å)", "Au3": "4 Al (1 at 2.58, 1 at 2.59 and 2 at 2.69 Å), 5 Au (3 at 2.97 and 2 at 3.06 Å) and 3 Zr (2 at 3.08 and 1 at 3.16 Å)", "Au4": "3 Al (1 at 2.57 and 2 at 2.65 Å), 4 Au (1 at 2.77, 1 at 2.95 and 2 at 2.96 Å) and 3 Zr (2 at 3.03 and 1 at 3.06 Å)", "Al1": "7 Au at 2.55 to 2.69 Å and 3 Zr (2 at 3.23 and 1 at 3.50 Å)", "Al2": "7 Au at 2.57 to 2.65 Å and 2 Zr at 3.18 Å"}, "lowest_mixture_of_other_formulas": [{"formula": "ZrAu3", "space_group": "Pmmn", "share_of_atoms": 0.571, "formation_energy_eV_per_atom": -0.548, "structure_is_from": "the Materials Project"}, {"formula": "AuAl2", "space_group": "Fm-3m", "share_of_atoms": 0.429, "formation_energy_eV_per_atom": -0.483, "structure_is_from": "the Materials Project"}], "energy_above_that_mixture_meV_per_atom": 36}, "notes_on_the_results": {"notes": ["No lower state came from starting with parallel or opposed spins."]}, "run_times": {"relaxation_and_ground_state": ["The learned potential PET-MAD, first guess at the structure, which DFT may not use (28 atoms): 13 s on 4 vCPUs (AMD EPYC).", "Our DFT code, r²SCAN single point (28 atoms, 24 k-points, spin-polarised): 59 s on 4 vCPUs (Intel Xeon).", "Our DFT code, r²SCAN single point, 11 runs: from 14 s (28 atoms, 80 k-points, light settings) to 1.7 min (56 atoms, 48 k-points, spin-polarised, light settings) on 16 vCPUs, summing to 9.4 min.", "Our DFT code, r²SCAN relaxation (28 atoms, 84 k-points, 6 steps): 32 s on 16 vCPUs (Intel Xeon).", "Our DFT code, r²SCAN single point with band energies (28 atoms, 100 k-points, bands at 118 k-points): 56 s on 16 vCPUs (Intel Xeon).", "Our DFT code, r²SCAN single point with density of states (28 atoms, 64 k-points, 512-point k-mesh for the density of states): 20 s on 16 vCPUs (AMD EPYC).", "Our DFT code, r²SCAN+SOC single point with density of states (28 atoms, 64 k-points, 512-point k-mesh for the density of states): 3.0 min on 16 vCPUs (Intel Xeon).", "Together these used 3.9 vCPU-hours."]}}